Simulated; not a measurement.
{"formula": "ZnIn2S4", "space_group": "Fd-3m", "property": "phonon spectrum", "method": {"name": "harmonic phonons by finite displacements in r²SCAN", "program": "The DFT code for the forces and phonopy 4.13 for the interpolation, with our own scripts for the force constants and sums", "known_error": "In our tests of r²SCAN on insulators without moments, the highest optical frequency at Γ, without any longitudinal shift, was typically 1.3% from the measured one (91 crystals) and the entropy at 298 K 1.2% (62), with nine in ten within about 6 and 4%, but one soft polar mode was 30% too low."}, "notes": ["The force constants are from frozen waves at 3 distinct wavevectors, on a superlattice that is at least 15 Å across.", "The LO–TO splitting is from Born charges and ε∞ found by perturbation theory with r²SCAN.", "The sums over the modes are given whether or not the crystal survives to each temperature, and leave out anharmonicity and thermal expansion.", "An instability between the calculated wavevectors could be missed, as could a weak one to a uniform strain.", "The Debye temperature is that of a Debye spectrum with the same mean frequency, and can lie far from the usual one, which rests on the sound waves.", "The dispersion's lines are in the reciprocal axes of the conventional cell, and run from Γ up to the wave that doubles the primitive cell. A point with * is interpolated, which is least sure for the lowest branches, and can make a real mode imaginary. At ζ = 0 the longitudinal modes have their shift for that direction.", "The remaining notes are on the crystal's structure and ground state.", "The gap in r²SCAN is typically 20 to 30% too narrow, by our tests."], "values": {"has_imaginary_modes": false, "highest_frequency_cm-1": 357, "optical_frequencies_at_gamma_cm-1": [53, 53, 53, 85, 85, 86, 86, 86, 124, 124, 124, 187, 187, 187, 189, 189, 189, 190, 190, 194, 216, 216, 216, 238, 238, 238, 242, 242, 242, 288, 288, 290, 290, 290, 302, 302, 302, 352, 357], "frequencies_at_zone_boundary_cm-1": {"L": [48, 48, 50, 60, 60, 77, 77, 91, 91, 101, 110, 125, 141, 141, 144, 161, 161, 185, 193, 193, 210, 217, 217, 230, 230, 230, 242, 242, 257, 257, 267, 270, 270, 270, 291, 291, 296, 296, 317, 333, 350, 352], "X": [57, 57, 70, 70, 75, 75, 94, 94, 95, 95, 113, 113, 132, 132, 153, 153, 162, 162, 192, 192, 221, 221, 227, 227, 232, 232, 256, 256, 269, 269, 274, 274, 276, 276, 284, 284, 285, 285, 325, 325, 348, 348]}, "dispersion_cm-1": {"(ζ, 0, 0)": {"ζ = 0": [0, 0, 0, 53, 53, 53, 85, 85, 86, 86, 86, 124, 124, 124, 187, 187, 188, 189, 189, 189, 190, 190, 194, 216, 216, 238, 238, 238, 242, 242, 242, 263, 288, 288, 290, 290, 302, 302, 302, 335, 352, 357], "ζ = 1/2*": [44, 44, 57, 57, 62, 72, 81, 83, 91, 91, 92, 125, 125, 125, 172, 173, 173, 184, 190, 191, 206, 206, 216, 221, 221, 239, 239, 249, 249, 251, 257, 268, 282, 284, 286, 286, 300, 300, 308, 330, 350, 355], "ζ = 1": [57, 57, 70, 70, 75, 75, 94, 94, 95, 95, 113, 113, 132, 132, 153, 153, 162, 162, 192, 192, 221, 221, 227, 227, 232, 232, 256, 256, 269, 269, 274, 274, 276, 276, 284, 284, 285, 285, 325, 325, 348, 348]}, "(ζ, ζ, 0)": {"ζ = 0": [0, 0, 0, 53, 53, 53, 85, 85, 86, 86, 86, 124, 124, 124, 187, 187, 188, 189, 189, 189, 190, 190, 194, 216, 216, 238, 238, 238, 242, 242, 242, 263, 288, 288, 290, 290, 302, 302, 302, 335, 352, 357], "ζ = 1/2*": [42, 58, 60, 63, 67, 76, 78, 89, 93, 96, 105, 111, 135, 141, 160, 161, 164, 181, 195, 206, 207, 207, 218, 226, 229, 230, 243, 252, 253, 254, 265, 272, 273, 279, 285, 289, 297, 297, 314, 334, 347, 353], "ζ = 1": [57, 57, 70, 70, 75, 75, 94, 94, 95, 95, 113, 113, 132, 132, 153, 153, 162, 162, 192, 192, 221, 221, 227, 227, 232, 232, 256, 256, 269, 269, 274, 274, 276, 276, 284, 284, 285, 285, 325, 325, 348, 348]}, "(ζ, ζ, ζ)": {"ζ = 0": [0, 0, 0, 53, 53, 53, 85, 85, 86, 86, 86, 124, 124, 124, 187, 187, 188, 189, 189, 189, 190, 190, 194, 216, 216, 238, 238, 238, 242, 242, 242, 263, 288, 288, 290, 290, 302, 302, 302, 335, 352, 357], "ζ = 1/4*": [30, 30, 52, 59, 59, 73, 81, 81, 88, 88, 93, 119, 131, 131, 175, 177, 177, 188, 191, 191, 198, 207, 207, 217, 217, 237, 243, 243, 246, 246, 252, 267, 282, 282, 288, 288, 301, 301, 308, 335, 350, 356], "ζ = 1/2": [48, 48, 50, 60, 60, 77, 77, 91, 91, 101, 110, 125, 141, 141, 144, 161, 161, 185, 193, 193, 210, 217, 217, 230, 230, 230, 242, 242, 257, 257, 267, 270, 270, 270, 291, 291, 296, 296, 317, 333, 350, 352]}}, "density_of_states": {"bin_width_cm-1": 20, "percent_of_modes": [0, 1, 5, 9, 9, 4, 4, 4, 5, 6, 6, 9, 8, 10, 10, 2, 3, 5]}, "mean_frequency_cm-1": 195, "mean_frequency_by_element_cm-1": {"Zn": 133, "In": 120, "S": 249}, "debye_temperature_of_the_mean_frequency_K": 375, "widest_gap_cm-1": 11, "branch_groups": [{"branches": 40, "range_cm-1": [0, 335], "kinetic_energy_percent": {"S": 55, "In": 30, "Zn": 15}}, {"branches": 2, "range_cm-1": [346, 357], "kinetic_energy_percent": {"S": 96}}], "zero_point_energy_meV_per_atom": 36.3, "vibrational_free_energy_meV_per_atom": {"50 K": 36, "100 K": 32, "200 K": 15, "298 K": -12, "600 K": -138, "1000 K": -364}, "vibrational_entropy_J_per_K_mol_atoms": {"50 K": 3.4, "100 K": 10.1, "200 K": 22.3, "298 K": 31.1, "600 K": 47.7, "1000 K": 60.3}, "isochoric_heat_capacity_J_per_K_mol_atoms": {"50 K": 6.2, "100 K": 13.8, "200 K": 20.8, "298 K": 22.9, "600 K": 24.4, "1000 K": 24.7}, "isochoric_specific_heat_at_298_K_J_per_g_K": 0.378, "mean_on_site_force_constant_N_per_m": {"Zn": 79, "In": 130, "S": 125}, "rms_displacement_along_one_axis_at_298_K_Å": {"Zn": 0.105, "In": 0.101, "S": 0.091}, "rms_displacement_along_one_axis_at_0_K_Å": {"Zn": 0.048, "In": 0.04, "S": 0.05}}, "structure": {"origin_choice": 2, "cell": {"a": 10.641}, "sites": [["Zn", "8a", 0.125, 0.125, 0.125], ["In", "16d", 0.5, 0.5, 0.5], ["S", "32e", 0.254, 0.254, 0.254]], "relaxed_in": "r²SCAN", "starting_structure": "a calculated one from the Materials Project"}, "ground_state": {"method": "r²SCAN", "program": "dft", "energy_above_hull_meV_per_atom": 0, "magnetic_order": "none"}, "notes_on_the_results": {"notes": ["The optical frequencies at Γ are without the shift of the longitudinal modes, which takes none above the highest.", "The zone's boundary is listed only where a wave doubles the cell. The softest mode there has 69% of its kinetic energy on In and 23% on S, and moves the atoms mostly across the wavevector. In moves furthest."]}, "run_times": {"this_property": ["r²SCAN single point, 5 runs (14 atoms, 4×4×4 k-mesh): 10 to 28 s each on 4 vCPUs (AMD EPYC), summing to 2.0 min.", "r²SCAN single point, 10 runs (28 atoms, 32 k-points): 16 to 33 s each on 16 vCPUs (AMD EPYC), summing to 3.4 min.", "r²SCAN DFPT permittivity and Born charges with their ground state (14 atoms, 4×4×4 k-mesh, further k-points of its own for the field's response): 14 s on 16 vCPUs (AMD EPYC).", "phonopy, phonon spectrum and thermal properties from given force constants (14 atoms): 4 s on 4 vCPUs (Intel Xeon).", "phonopy, phonon density of states from given force constants (14 atoms): 2 s on 4 vCPUs (Intel Xeon).", "phonopy, phonon dispersion from given force constants (14 atoms): 2 s on 4 vCPUs (Intel Xeon).", "Together these used 67 vCPU-minutes."]}}